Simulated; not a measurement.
{"film": "amorphous In₂O₃", "defect": "one added H", "method": "Plane-wave PAW DFT in VASP 6.6.1, with the potentials In_d, Ga_d_GW, Zn, O and H, at 450 eV, in a periodic amorphous cell of about 72 metal atoms, made self-consistent at the one k-point (¼, ¼, ¼). Each run begins with a rough one in PBEsol, which in a charged cell gives a BRMIX warning, as it starts from neutral atoms. Every run is a single point at a structure that r²SCAN relaxed in our DFT code, in a cell that a learned potential had quenched. A defect's structure is a minimum from a search about one site. It needn't be the lowest there, nor its charge the stable one. The cell has one defect for about 100 O, and a uniform background cancels any charge. Its O are matched to the perfect film's by the least movement, which also names any vacant site, and a distance from the defect is from the nearest of that site and its H. r²SCAN and LAK are meta-GGAs, and HSE06 is a screened hybrid. A quadrupole coupling, as NMR sees it, is C_Q = eQV_zz/h, where V_zz is the largest principal value in size of the electric field gradient at the nucleus, with the atoms at rest and no spin. η is that tensor's asymmetry, from 0 to 1, and near 1 the sign of C_Q means little. Q is 2.85783 for ²H, −25.58 for ¹⁷O, 772 for ¹¹⁵In, 107 for ⁷¹Ga and 122 for ⁶⁷Zn, in mb (Pyykkö, Mol. Phys. 116, 1328, 2018), the last good to 8%. The cores are frozen, so their polarisation is left out. The atoms described are any H, any hydroxyl's O, the nearest metal to any H on metal and, where electrons are trapped, the nearby metal or pair of metals whose spheres gain most s electrons in r²SCAN. Beside an H, those must also match the metals that hold the electrons in our DFT code. If that leaves no O or no metal, the most changed one is added, which is that within 4 Å whose 1s level the defect moves most, up or down. In, Ga and Zn count as bonded to O within 2.65, 2.35 and 2.5 Å, and to H within 2.45, 2.2 and 2.25, and H to O within 1.3.", "film's_making": "The film is modelled by 7 cubic, periodic and stoichiometric cells of 180 atoms, with no surface and no hydrogen of their own. A learned potential cooled each from a melt, at 30 K/ps from 1,900 to 700 K, at no pressure. Most compositions were cooled more slowly, but those like this one then tend to crystallise. 5 more of this film's cells were dropped for beginning to crystallise. r²SCAN relaxed the cells to zero pressure, though a cube keeps a shear stress of about 1 GPa, and aged them: it put a vacancy (neutral, and +2) or a proton at each O, or a hydride beside each metal atom, relaxed, undid that and relaxed again, and kept any form that was over 0.04 eV lower with no O–O or metal–metal bond. A wider search can still find lower ones. A sputtered or ALD film isn't made so, and its structure may differ.", "known_errors": "Against PySCF's r²SCAN with all electrons in 11 small molecules, the gradients at In, Ga and Zn were on average 10 to 12% too small with the usual potentials, and 2 to 4% with semicore ones, which free the next s and p shells. With either they were about 4% too small at O, and 3% too large at H. In four cells of amorphous InGaZnO₄, semicore potentials raised In's by 10%, Ga's by 9% and Zn's by 4%. No value here is corrected for that. In five defects' cells with the usual potentials, a cutoff of 600 eV or four k-points moved an element's in r²SCAN by under 1% on average. No larger cell was tried, and no second code has repeated a film.", "lab_check": "Against seven measured couplings of Zn, Ga and O in crystalline oxides and hydroxides, r²SCAN's median miss was 20%, which misses our bar of 15%, LAK's 20% and HSE06's 18%. r²SCAN's were 20 to 26% too small at three Ga, 43% at the one Zn, and up to 17% too large at three O. With semicore potentials, which we tried afterwards, its median miss was 18%. We found none at In or H, or in a film.", "series": "Quadrupole couplings: added H atoms in amorphous In₂O₃", "cell": {"name": "cell 4, site 116", "atoms_with_no_defect": "In72 O108", "side_Å": 13.44, "film's_density_g/cm³": 6.77}, "charge": "−1", "hydrogen_is": "H on metal", "atoms_within_4_Å_of_the_defect_or_described_below,_by_their_numbers_in_this_cell,_xyz_in_Å": "H 180: 0.00 0.00 0.00; In 52: 1.48 -0.06 1.06; In 54: -1.07 0.75 -1.32; O 130: -2.43 0.07 0.13; O 131: 2.14 -1.41 -0.40; O 160: 1.99 1.80 -0.04; O 167: 0.46 -0.68 2.69; O 116: 0.59 0.62 -2.68; O 102: -1.80 -1.27 -1.95; O 126: -0.39 2.84 -0.74; In 22: -2.44 -2.01 -0.02; O 89: -0.69 2.12 2.31; In 51: 2.58 -0.11 -2.11; O 94: -0.72 -3.26 -0.18; In 46: 0.82 3.10 1.25; In 8: -2.94 1.16 1.74; In 68: 1.25 -3.27 -0.98; In 49: 1.26 2.77 -2.09; O 109: 0.97 -2.46 -2.87; O 171: 3.28 0.39 2.12; O 117: -2.57 1.36 -2.65", "about_this_form": ["This form came from a search for H on metal, which usually isn't the lowest at this charge: in r²SCAN a hydroxyl beside a metal–metal bond is often lower.", "The film doesn't go back once this defect is undone, so its changes include a lasting rearrangement."], "nuclei": [{"nucleus": "²H of atom 180", "is": "an H on metal", "neighbours_(and_how_many_O_each_metal_has)": "In at 1.82 Å (4 O), In at 1.86 Å (5 O); nearest O at 2.43 and 2.60 Å", "C_Q_MHz": {"r²SCAN": 0.084, "LAK": 0.087, "HSE06": 0.086}, "η": {"r²SCAN": 0.09, "LAK": 0.09, "HSE06": 0.09}}, {"nucleus": "¹⁷O of atom 130", "is": "the most changed O within 4 Å", "neighbours_(and_how_many_O_each_metal_has)": "In at 2.01 Å (6 O), In at 2.08 Å (5 O), In at 2.10 Å (5 O)", "from_the_defect_Å": 2.43, "in_the_perfect_film": "In at 2.15 Å (6 O), In at 2.19 Å (5 O), In at 2.24 Å (6 O), In at 2.38 Å (5 O)", "moved_from_there_Å": 1.31, "in_the_perfect_film_in_r²SCAN": {"C_Q_MHz": -2.75, "η": 0.54}, "C_Q_MHz": {"r²SCAN": 4.2, "LAK": 3.82, "HSE06": 4.5}, "η": {"r²SCAN": 0.17, "LAK": 0.2, "HSE06": 0.19}}, {"nucleus": "¹¹⁵In of atom 52", "is": "the nearest metal to an H on metal", "neighbours": "O at 2.02, 2.10, 2.14 and 2.22 Å; H at 1.82 Å; nearest metal In at 3.23 Å", "from_the_defect_Å": 1.82, "in_the_perfect_film": "O at 1.97, 2.07, 2.11, 2.37 and 2.38 Å; nearest metal In at 3.22 Å", "moved_from_there_Å": 0.35, "in_the_perfect_film_in_r²SCAN": {"C_Q_MHz": -392, "η": 0.44}, "C_Q_MHz": {"r²SCAN": 281, "LAK": 280, "HSE06": 294}, "η": {"r²SCAN": 0.3, "LAK": 0.3, "HSE06": 0.32}}], "other_atoms_within_4_Å": {"columns": "the atom (and its neighbours), its distance from the defect in Å, C_Q in MHz in the perfect film in r²SCAN, the same here in r²SCAN, LAK and HSE06, and η here in r²SCAN", "rows": ["In 54 (5 O and 1 H, was 6 O) 1.86 -204 223 223 234 0.31", "O 131 (In4) 2.60 1.49 1.42 1.36 1.46 0.97", "O 160 (In4) 2.68 -3.05 1.70 -1.67 1.77 1.00", "O 167 (In3) 2.81 5.25 4.47 4.05 4.78 0.46", "O 116 (In4) 2.82 3.42 3.78 3.59 3.93 0.55", "O 102 (In4) 2.94 1.52 -1.06 -1.00 -1.15 0.71", "O 126 (In4) 2.96 -2.83 2.59 2.43 2.71 0.85", "In 22 (5 O) 3.16 -304 250 247 266 0.74", "O 89 (In4) 3.21 -3.01 -3.38 -3.17 -3.56 0.40", "In 51 (5 O) 3.33 -69 90 88 96 0.95", "O 94 (In4) 3.35 -3.59 -4.27 -4.04 -4.47 0.39", "In 46 (5 O) 3.44 -190 -217 -217 -230 0.19", "In 8 (6 O) 3.60 -156 -250 -249 -264 0.57", "In 68 (5 O) 3.64 114 -95 -93 -99 0.32", "In 49 (6 O) 3.69 -268 -214 -214 -225 0.93", "O 109 (In3) 3.91 4.18 3.92 3.64 4.13 0.17", "O 171 (In4) 3.93 -1.64 2.71 2.50 2.89 0.73", "O 117 (In4, was In3) 3.94 4.26 2.00 1.81 2.14 0.53"]}, "run_times": ["r²SCAN ground state, with core levels and field gradients, in VASP, 2 runs (180 to 181 atoms): 490 to 721 s each on 16 vCPUs (AMD EPYC, Intel Xeon).", "LAK ground state, with core levels and field gradients, in VASP (181 atoms): 542 s on 16 vCPUs (Intel Xeon).", "HSE06 ground state, with core levels and field gradients, in VASP (181 atoms): 3,444 s on 16 vCPUs (AMD EPYC)."]}